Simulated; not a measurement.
{"formula": "Tl2TeI6", "space_group": "P2_1/c", "property": "relaxed structure and ground state", "method": {"name": "PBEsol", "program": "dft", "in_general": "The crystal is relaxed with density functional theory in a plane-wave PAW code, using PBEsol, a GGA functional, with spin. DFT starts from a learned potential's guess (PET-MAD or PET-OMat) where that lies near the starting structure, and from the starting structure too where the guess goes far. A few collinear magnetic orders are tried wherever a moment survives, and the relaxation keeps the starting symmetry unless such an order lowers it. All this is at 0 K, for perfectly ordered crystals, without zero-point energy, spin–orbit coupling, a Hubbard U or long-range dispersion forces.", "caveats": ["Spin–orbit coupling, which is left out, may narrow this gap. In our tests on 202 insulators with thallium, pooled over methods from PBE and r²SCAN to hybrids and G₀W₀, it took 0.15 eV off the gap in the median, and up to 1.0."]}, "structure": {"cell": {"a": 7.579, "b": 8.389, "c": 13.287, "beta": 123.9}, "sites": [["Tl", "4e", 0.2882, 0.1013, 0.7518], ["Te", "2a", 0, 0, 0], ["I", "4e", 0.165, 0.0087, 0.2594], ["I", "4e", 0.227, 0.6965, 0.0408], ["I", "4e", 0.3663, 0.1877, 0.0452]], "relaxed_in": "PBEsol", "starting_structure": "a measured one from the Crystallography Open Database", "before_relaxation": {"space_group": "P2_1/c", "cell": {"a": 7.765, "b": 8.174, "c": 13.756, "beta": 124.2}, "sites": [["Tl", "4e", 0.2902, 0.0815, 0.7551], ["Te", "2a", 0, 0, 0], ["I", "4e", 0.1817, 0.0024, 0.2526], ["I", "4e", 0.2366, 0.7084, 0.025], ["I", "4e", 0.3555, 0.1926, 0.0439]]}}, "values": {"volume_Å3_per_atom": 38.96, "density_g_per_cm3": 6.15, "formation_energy_eV_per_atom": -0.352, "band_gap_eV": 1.41, "least_direct_gap_eV": 1.52, "magnetic_order": "none"}, "measured": ["Measured at an unlisted temperature: a = 7.765 Å, b = 8.174 Å, c = 13.756 Å and β = 124.20° (Journal of Alloys and Compounds 367, 115, 2004; COD 1533514). The relaxed volume is 2.9% smaller. In the measured cell, the relaxed fractional coordinates put every atom within 0.29 Å of its measured place."], "notes_on_the_results": {"notes": ["Relaxed Tl₂TeI₆: space group P2_1/c, 18 atoms in the primitive cell, 38.96 Å³ per atom, 6.15 g/cm³", "Neighbours: Tl has 8 I at 3.42 to 3.75 Å [1 more I at 4.33 Å]. Te has 6 I (2 at 2.94 and 4 at 2.95 Å) [TeI₆ octahedron]. I1 has 1 Te at 2.94 Å and 2 Tl at 3.42 and 3.48 Å. I2 has 1 Te at 2.95 Å and 3 Tl (1 at 3.56, 1 at 3.59 and 1 at 3.75 Å). I3 has 1 Te at 2.95 Å and 3 Tl (1 at 3.48, 1 at 3.58 and 1 at 3.67 Å).", "DFT ends in this structure both from the starting structure and from a learned potential's guess.", "Formation energy: −0.352 eV per atom, from hcp Tl (space group P6_3/mmc), trigonal Te (space group P3_121) and solid I₂ (space group Cmce).", "Magnetism: no moments survive from a start with parallel spins.", "Band gap (PBEsol): 1.41 eV, indirect, from a point near k = (0.05, 0.23, −0.2) to the zone-boundary point k = (0.5, 0, 0). The least direct gap is 1.52 eV, at the zone-boundary point k = (0.5, 0, 0). Spin–orbit coupling, which is left out, may narrow this gap. In our tests on 202 insulators with thallium, pooled over methods from PBE and r²SCAN to hybrids and G₀W₀, it took 0.15 eV off the gap in the median, and up to 1.0. Here k is in the reciprocal axes of the conventional cell."]}, "run_times": {"this_calculation": ["PBEsol single point, 2 runs (18 atoms, spin-polarised): 32 s (12 k-points) and 37 s (18 k-points) on 4 vCPUs (AMD EPYC).", "PBEsol relaxation, 2 runs (18 atoms): 29 s (8 k-points, 5 steps) and 53 s (12 k-points, 8 steps) on 4 vCPUs (AMD EPYC).", "PBEsol relaxation (18 atoms, 60 k-points, 2 steps): 14 s on 16 vCPUs (Intel Xeon).", "PBEsol single point with band energies, 2 runs (18 atoms, 18 k-points): 10 s (bands at 30 k-points) and 12 s (bands at 48 k-points) on 16 vCPUs (AMD EPYC).", "PBEsol single point with band energies (18 atoms, 18 k-points, bands at 15 k-points): 17 s on 4 vCPUs (AMD EPYC).", "Together these used 21 vCPU-minutes."]}}